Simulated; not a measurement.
{"formula": "TeO2", "space_group": "Pbca", "property": "point defect", "of": {"defect": "Sb on Te's site"}, "method": {"name": "r²SCAN+rVV10 supercell at one k-point, searched from several starting structures in PBEsol, corrected for its size, and set against HSE06's band edges", "program": "VASP 6.6.1, with our DFT code for the band edges and the permittivity, and pydefect 0.10.1 for the correction", "known_error": "Twenty donors' levels were 0.15 eV from measured ones on average, but the seven deeper than 0.1 eV were 0.4 off and the worst 1.4, and localised holes were up to 0.8 eV too deep; formation energies were 0.5 eV off for Schottky and Frenkel pairs, nearly all in halides, and a like calculation of neutral oxygen vacancies was 0.8 eV off."}, "notes": ["Charges from +1 to −1 were calculated, in a supercell of 96 atoms whose images lie 11.2 Å apart. There, at one mean-value k-point, away from Γ, VASP relaxed seven defect structures with PBEsol, and then, with r²SCAN+rVV10, the best at each charge that the defect held. A relaxation stops, often at its first step in the second functional, once it is predicted to gain under 4 meV more in the first or 8 meV in the second, and that gain is counted. One that runs out of steps may have up to 50 meV left. The size correction (after Kumagai and Oba) uses a static permittivity of 8 to 23 by axis.", "The remaining notes are on the crystal's structure and ground state.", "A real form can lie above another if it is made at high pressure or temperature. DFT can also misrank two forms, as r²SCAN puts rutile above anatase, and hcp Co above bcc.", "The gap in r²SCAN+rVV10 is typically 20 to 30% too narrow, by our tests."], "caution": "Some of these results are doubtful; see the notes after them.", "structure": {"cell": {"a": 5.359, "b": 5.61, "c": 12.159}, "sites": [["Te", "8c", 0.0205, 0.123, 0.1177], ["O", "8c", 0.139, 0.1697, 0.9715], ["O", "8c", 0.2137, 0.0808, 0.6666]], "relaxed_in": "r²SCAN+rVV10", "starting_structure": "a measured one from the Crystallography Open Database"}, "values": {"host_band_gap_eV": 3.29, "stable_charges": [1, 0, -1], "transition_levels": [{"charges": "+1/0", "above_valence_band_eV": null, "below_conduction_band_eV": null}, {"charges": "0/-1", "above_valence_band_eV": 1.18, "below_conduction_band_eV": 2.11, "kind": "hole localised at the defect"}], "formation_energy_with_fermi_level_at_valence_band_top_eV": {"+1": 0.2, "0": 1.3, "-1": 2.48}, "formation_energy_with_fermi_level_in_mid_gap_eV": 0.83, "growth_for_these_energies": {"favours_the_defect": "most", "chemical_potentials_from_elements_at_0_K_eV": {"Sb": -1.37, "Te": 0.0}, "in_equilibrium_with": ["solid SbO₂ from the Materials Project"]}, "unpaired_electrons": {"+1": 0, "0": 1, "-1": 0}}, "ground_state": {"method": "r²SCAN+rVV10", "program": "our DFT code", "energy_above_hull_meV_per_atom": 7, "magnetic_order": "none"}, "notes_on_the_results": {"notes": ["Aligned by the mean electrostatic potential, HSE06's valence-band top lies 0.47 eV below r²SCAN+rVV10's, and its conduction-band bottom 0.28 eV above r²SCAN+rVV10's, whose gap is 2.55 eV with the supercell's settings. These values leave out spin–orbit coupling, which narrows the ground state's gap by 0.07 eV. Unless it is said below, a deep level stays put while those edges move, so its depth changes by that edge's shift.", "The level (+1/0) isn't settled, since if the localised hole comes out too deep, it comes out too near the valence band. The crossing (+1/−1) doesn't depend on that, and lies 1.14 eV above the valence-band top. At the level (0/−1) the hole is localised on a single Sb (one with 4 O neighbours). Its energy is taken from the orbital that it empties, in the distorted cell with that orbital filled, since r²SCAN would spread it out, and moves with the valence-band top from r²SCAN to HSE06. In our tests holes that spread this far over their neighbours came out 0.2 to 0.3 eV too deep in a cell of the usual size.", "At a charge of −1, it has 4 O at 2.01 to 2.25 Å, where Te had 4 O at 1.91 to 2.15 Å. At a charge of +1, it has 5 O at 1.92 to 2.05 Å, where Te had 4 O at 1.91 to 2.15 Å, and lies 0.5 Å off the site. At a charge of 0 the defect has the localised hole. 35% of its orbital is on one Sb, with 28% in all on three O nearby. The Sb's 4 bonds to O, of 2.01 to 2.25 Å, shorten by between 0.05 and 0.14 Å.", "The following capture's numbers are only for information, and aren't settled, since the carrier is loosely trapped, and in GaN such a one's emission came out 0.8 eV too low. At a charge of 0 the defect can capture an electron from the conduction-band bottom, which frees 2.11 eV. The atoms then move, by 4.3 amu^½ Å in mass-weighted distance, and give 0.89 eV to phonons, so the emission peaks at 1.22 eV. Of that relaxation, 0.26 eV is the correction for the cell's size, mostly for the ions' polarisation beyond it. The motion and its forces are only those within the cell. By the forces that set off that motion, the phonons' mean energy is 58 meV, and so the Huang–Rhys factor is 15. That makes the band 0.54 eV wide at half its height in the cold, and 0.60 eV at 300 K. The two states' parabolas cross 0.42 eV up, which is the classical barrier to capture without light. Any error in HSE06's gap passes into these energies.", "Whether the perfect crystal traps a hole as deeply isn't known.", "These numbers aren't settled, and are only for information. Counted from the valence-band top, the runs put the level (+1/0) at 1.10 eV.", "O₂ is taken as no richer than at 1000 K and 1 bar, and all else is at 0 K. With the Fermi level less than 0.81 eV below the conduction-band bottom its energy is below zero, so it would form until it had pushed the Fermi level back.", "The charge 0 is stable by only 0.04 eV, which is within this method's error, so it may not be stable at all. Only the nearest neighbours are listed, so longer bonds may be left out. HSE06 often makes so wide a gap too narrow, by a few tenths of an eV or, in the widest, by over 2 eV, so levels may lie further from one edge or both than is given, and one just inside the true gap may be missed. The edges' error also passes into the formation energies of charged states, and of those with a shallow or localised carrier.", "The remaining notes are on the crystal's structure and ground state.", "The crystal lies 7 meV per atom above another structure of this formula, a measured one (COD 1530871) in space group P4_32_12, whose strongest bonds, judged by their lengths, form a three-dimensional network."]}, "run_times": {"this_property": ["Our DFT code, r²SCAN single point, 2 runs (24 atoms): 9 s (24 k-points) and 24 s (100 k-points) on 4 vCPUs (AMD EPYC).", "Our DFT code, r²SCAN single point with band energies (24 atoms, 24 k-points, bands at 70 k-points): 13 s on 16 vCPUs (AMD EPYC).", "Our DFT code, r²SCAN single point with band energies, 2 runs (24 atoms): 12 s (24 k-points, bands at 12 k-points) and 24 s (64 k-points, bands at 4 k-points) on 4 vCPUs (AMD EPYC).", "Our DFT code, HSE06 single point with band energies (24 atoms, 24 k-points, bands at 1 k-point): 91 s on 16 vCPUs (AMD EPYC).", "Our DFT code, r²SCAN DFPT Γ-point phonons, permittivity and Born charges with their ground state (24 atoms, 48 k-points, further k-points of its own for the field's response): 84 s on 16 vCPUs (AMD EPYC).", "pydefect, finite-size charge corrections, 14 runs: 2 to 7 s each on 4 vCPUs (AMD EPYC), summing to 49 s.", "Its runs, timed or not, include those on the perfect crystal, and any on an element, but not those behind its hull of competing phases."]}}